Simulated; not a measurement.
{"title": "The resistivity that dilute Pt adds to NiSi2", "method": "Plane-wave PAW DFT in our DFT code, at 570 eV with a Fermi–Dirac smearing of 0.1 eV. In a small cell of 81 sites, r²SCAN relaxed each defect from one or more shaken starts with no symmetry, and the lowest end was searched for lower electronic and magnetic states in each functional but LAK, which is run without spin, and only where r²SCAN finds no moment. A moment that gains under 0.01 eV is dropped. That form, and up to two within 0.2 eV of it, were then relaxed with their symmetry held in a large cell of 192 sites at the crystal's own lattice, which chose between them. The resistivity is that of a lone defect in the infinite metal, to all orders in the large cell's self-consistent potential (on 4×4×4 k-points), and is averaged over its equivalent sites and orientations. One at.% is one defect for each 100 of the crystal's atoms. Between the sites, a separate search in that small cell began from the host's own relaxed interstitials, with the guest in the place of a neighbouring host atom. Up to five of its lowest new ends were further starts, and were ranked in the large cell too. One is taken if it's lower by about 0.02 eV or more. PBEsol, RPBE and LAK take the same structure, scaled to their own volume of the crystal. It's the cold, dilute limit, with no phonons, clusters or Kondo effect, and with no spin–orbit coupling unless that is named.", "our tests": "In our r²SCAN tests on about ten symmetric defects in six good metals, a denser mesh or a smearing of 0.04 eV changed the resistivity by at most 2%, and a cell of half the size by at most 4% (or 5% for one very weak scatterer). On 28 impurities' places, about twice as many fresh starts of the same kinds found nothing lower by more than about 0.01 eV, but other kinds of start often did. The functionals' spread is no bound on the error. Every guest between the sites also had a separate search, which began with it in a host atom's place. That found a lower form for about one in twelve, all in compounds, and their records give that form or tell of it. About half of all the guests between the sites also had a wider search in VASP, which led to a form lower than ours for about 4% of them, so some of the rest probably have one too. Where H, B, C, N, O, F, P, S, Cl or Ar stands for a host atom, it was also searched from farther off that site. That found a lower form or pair at about one site in five, as their records say. Other guests had that search only in a few roomy hosts. About 600 of the searched sites also had a wider search in VASP, which led to a still lower form or pair at about 4% of them, so some of the rest probably have one too.", "lab check": "This method passed its lab check on elemental metals. The main method differed from the measured residual resistivities of 67 solutes and vacancies, in 12 elemental metals, by 30% on average, where our limit for passing is 35%. The 6 vacancies were off by a factor of 1.6 on average (5 too high), and the 12 solutes in cobalt by a factor of 1.6 on average (11 too low). The worst was a magnetic solute, too low by a factor of 4.9 in r²SCAN, but within a quarter in three other functionals. The main method differed from 6 less certain values, among them Ru's only two, by a factor of 2.3 on average. We found no measurement for Rh, Ir or a compound.", "host": {"formula": "NiSi2", "structure": "fluorite", "space group": "Fm-3m (225)", "a, b and c in r²SCAN, Å": [5.386, 5.386, 5.386], "note": "By our own energies silicon separates from this compound before it reaches its exact composition. Even beside silicon, Ni would occupy more than 2% of the Si sites at 400 °C in r²SCAN and RPBE, though not in PBEsol, so the real crystal may never be dilute in its defects."}, "defects": [{"defect": "Pt as an extra atom that has pushed Ni off its site", "the added resistivity in the dilute limit, in µΩ·cm per at.%, as a mean over directions": {"r²SCAN": 16.7, "PBEsol": 15.0, "RPBE": 14.0, "LAK": 16.8}, "the methods' range, as % of their mean": 18, "that resistivity from the small cell, in r²SCAN": {"relaxed": 15.2, "relaxed, with spin–orbit coupling": 15.5}, "the relaxed defect, in r²SCAN": {"nearest atoms' distances from it, Å (and those of their sites in the perfect crystal)": ["4 Si at 2.44 (2.30)", "4 Si at 2.50 (2.36)", "1 Ni at 2.83 (0.05)"], "largest move of a host atom, Å": 2.77, "its distance from the nearest site, which is Ni's, Å": 0.05, "host atoms that moved over 1 Å": ["Ni by 2.77 Å, to 2.29 Å from the nearest site, which is Si's"], "swelling of the crystal at a fixed number of sites, Å³, from the stress": 16.4, "Bader charge, e": -2.18, "host atoms' median Bader charges, e": {"Ni": -0.98, "Si": 0.5}}, "search": {"starts": 2, "of which ended in this form": 1, "next lowest ends, in r²SCAN": [{"eV higher, in the large cell": 1.63, "nearest atoms": {"Si": 8, "Ni": 6}, "shortest distance, Å": 2.51}]}, "doubts": ["Some of these results are doubtful; see the notes after them."], "notes_on_the_results": {"doubts": ["A host atom has moved 2.77 Å from its site, so the method is less reliable for it.", "In r²SCAN the pair of the guest and the pushed atom is hardly bound, if at all, as its energy is +0.03 eV against two separate defects, Pt on the Ni site and an extra Ni atom."]}}, {"defect": "Pt on the Ni site", "the added resistivity in the dilute limit, in µΩ·cm per at.%, as a mean over directions": {"r²SCAN": 4.67, "PBEsol": 4.17, "RPBE": 3.77, "LAK": 4.73}, "the methods' range, as % of their mean": 22, "that resistivity from the small cell, in r²SCAN": {"relaxed": 4.14, "with the host's atoms left on their sites": 1.41, "relaxed, with spin–orbit coupling": 4.51}, "the relaxed defect, in r²SCAN": {"nearest atoms' distances from it, Å (and those of their sites in the perfect crystal)": ["8 Si at 2.45 (2.33)"], "largest move of a host atom, Å": 0.12, "swelling of the crystal at a fixed number of sites, Å³, from the stress": 10.0, "Bader charge, e": -2.29, "host atoms' median Bader charges, e": {"Ni": -0.98, "Si": 0.49}}, "search": {"starts": 1}}, {"defect": "Pt on the Si site", "the added resistivity in the dilute limit, in µΩ·cm per at.%, as a mean over directions": {"r²SCAN": 16.7, "PBEsol": 14.1, "RPBE": 13.2, "LAK": 17.8}, "the methods' range, as % of their mean": 30, "that resistivity from the small cell, in r²SCAN": {"relaxed": 17.7, "with the host's atoms left on their sites": 28.0, "relaxed, with spin–orbit coupling": 18.0}, "the relaxed defect, in r²SCAN": {"nearest atoms' distances from it, Å (and those of their sites in the perfect crystal)": ["4 Ni at 2.57 (2.33)", "6 Si at 2.57 (2.69)"], "largest move of a host atom, Å": 0.24, "swelling of the crystal at a fixed number of sites, Å³, from the stress": -1.3, "Bader charge, e": -0.98, "host atoms' median Bader charges, e": {"Ni": -0.97, "Si": 0.49}}, "search": {"starts": 1}}], "where it sits": {"about": "Each place's energy over the lowest one's, in eV, with any host atom that it replaces returned to the crystal. Vibrations are left out, and this doesn't say how much dissolves. The energies depend on the host's chemical potentials, and are given at the two outer bounds, where one of its own point defects costs nothing. A compound that forms a second phase first can stop an eV or more short of either. A functional is left out if those defects lack it, or if in it they would form by themselves. A place that is lowest at both bounds is lowest at any composition, and otherwise these don't settle it.", "at the bound that is rich in Ni": {"as an extra atom that has pushed Ni off its site": {"r²SCAN": 2.42, "PBEsol": 2.0, "RPBE": 1.84}, "on the Ni site": {"r²SCAN": 0.4, "PBEsol": 0.39, "RPBE": 0.26}, "on the Si site": {"r²SCAN": 0.0, "PBEsol": 0.0, "RPBE": 0.0}}, "at the bound that is rich in Si": {"as an extra atom that has pushed Ni off its site": {"r²SCAN": 3.53, "PBEsol": 3.03, "RPBE": 2.89}, "on the Ni site": {"r²SCAN": 0.0, "PBEsol": 0.0, "RPBE": 0.0}, "on the Si site": {"r²SCAN": 1.85, "PBEsol": 1.74, "RPBE": 1.71}}, "halfway between those": {"as an extra atom that has pushed Ni off its site": {"r²SCAN": 2.78, "PBEsol": 2.32, "RPBE": 2.24}, "on the Ni site": {"r²SCAN": 0.0, "PBEsol": 0.0, "RPBE": 0.0}, "on the Si site": {"r²SCAN": 0.73, "PBEsol": 0.67, "RPBE": 0.72}}}, "series": ["The resistivity of Pt between the sites in conductors for wiring", "The resistivity of foreign atoms between the sites of NiSi2", "The resistivity of Pt in place of an atom in conductors for wiring", "The resistivity of foreign atoms on the Ni site of NiSi2", "The resistivity of foreign atoms on the Si site of NiSi2"], "structures, in r²SCAN": {"crystal": {"primitive vectors, Å": [[0.0, 2.6932, 2.6932], [2.6932, 0.0, 2.6932], [2.6932, 2.6932, 0.0]], "atoms, Å": ["Ni 0 0 0", "Si 1.3466 1.3466 1.3466", "Si 4.0397 4.0397 4.0397"], "supercell, in primitive vectors": [[4, 0, 0], [0, 4, 0], [0, 0, 4]]}, "Pt as an extra atom that has pushed Ni off its site": {"place in the crystal, Å": [5.44, 2.693, 2.693], "nearest atoms, from there": ["Pt 0 0 0", "Si 1.374 1.425 1.425", "Si 1.374 1.425 -1.425", "Si 1.374 -1.425 1.425", "Si 1.374 -1.425 -1.425", "Si -1.43 1.449 1.449", "Si -1.43 1.449 -1.449", "Si -1.43 -1.449 1.449", "Si -1.43 -1.449 -1.449", "Ni -2.828 0 0", "Ni 2.668 2.724 0", "Ni 2.668 0 2.724", "Ni 2.668 0 -2.724", "Ni 2.668 -2.724 0", "Ni -0.032 2.736 -2.736", "Ni -0.032 -2.736 2.736", "Ni -0.032 2.736 2.736", "Ni -0.032 -2.736 -2.736", "Ni -2.769 0 -2.738", "Ni -2.769 -2.738 0", "Ni -2.769 2.738 0", "Ni -2.769 0 2.738", "Si 3.997 -1.349 -1.349", "Si 3.997 1.349 1.349", "Si 3.997 1.349 -1.349", "Si 3.997 -1.349 1.349"]}, "Pt on the Ni site": {"place in the crystal, Å": [0.0, 0.0, 0.0], "nearest atoms, from there": ["Pt 0 0 0", "Si 1.417 1.417 1.417", "Si -1.417 -1.417 1.417", "Si -1.417 1.417 -1.417", "Si -1.417 1.417 1.417", "Si 1.417 -1.417 -1.417", "Si 1.417 -1.417 1.417", "Si 1.417 1.417 -1.417", "Si -1.417 -1.417 -1.417", "Ni 2.719 2.719 0", "Ni -2.719 -2.719 0", "Ni 2.719 0 2.719", "Ni 0 -2.719 2.719", "Ni -2.719 0 -2.719", "Ni 0 2.719 -2.719", "Ni 0 2.719 2.719", "Ni -2.719 0 2.719", "Ni -2.719 2.719 0", "Ni 0 -2.719 -2.719", "Ni 2.719 0 -2.719", "Ni 2.719 -2.719 0"]}, "Pt on the Si site": {"place in the crystal, Å": [1.347, 1.347, 1.347], "nearest atoms, from there": ["Pt 0 0 0", "Si 0 0 2.569", "Si 0 2.569 0", "Si -2.569 0 0", "Si 2.569 0 0", "Si 0 -2.569 0", "Si 0 0 -2.569", "Ni -1.486 -1.486 -1.486", "Ni 1.486 1.486 -1.486", "Ni 1.486 -1.486 1.486", "Ni -1.486 1.486 1.486", "Si 2.709 2.709 -0.012", "Si -2.709 -2.709 -0.012", "Si 2.709 -0.012 2.709", "Si 0.012 -2.709 2.709", "Si -2.709 -0.012 -2.709", "Si 0.012 2.709 -2.709", "Si -0.012 2.709 2.709", "Si -2.709 0.012 2.709", "Si -2.709 2.709 0.012", "Si -0.012 -2.709 -2.709", "Si 2.709 0.012 -2.709", "Si 2.709 -2.709 0.012"]}}, "run_times": ["r²SCAN relaxation of the perfect crystal in our DFT code (3 atoms): 9 s on 8 vCPUs (AMD EPYC).", "r²SCAN relaxations from several starts, without symmetry, in our DFT code, 4 runs (81 to 82 atoms): 393 to 773 s each on 16 vCPUs (AMD EPYC, Intel Xeon 6975P-C).", "r²SCAN relaxation in our DFT code, 4 runs (192 to 193 atoms): 77 to 257 s each on 16 vCPUs (AMD EPYC 9755, Intel Xeon 6975P-C).", "r²SCAN search for lower electronic states in our DFT code, 3 runs (81 to 82 atoms): 213 to 661 s each on 16 vCPUs (AMD EPYC, Intel Xeon 6975P-C).", "PBEsol stresses of the perfect crystal, for its volume, in our DFT code (3 atoms): 7 s on 8 vCPUs (AMD EPYC).", "PBEsol search for lower electronic states in our DFT code, 3 runs (81 to 82 atoms): 155 to 223 s each on 16 vCPUs (AMD EPYC, AMD EPYC 9755, Intel Xeon 6975P-C).", "RPBE stresses of the perfect crystal, for its volume, in our DFT code (3 atoms): 7 s on 8 vCPUs (AMD EPYC).", "RPBE search for lower electronic states in our DFT code, 3 runs (81 to 82 atoms): 213 to 297 s each on 16 vCPUs (AMD EPYC, AMD EPYC 9755, Intel Xeon).", "r²SCAN residual resistivity in our DFT code, 8 runs (81 to 193 atoms): 65 to 691 s each on 16 vCPUs (AMD EPYC, Intel Xeon, Intel Xeon 6975P-C, Intel Xeon Platinum 8259CL).", "PBEsol residual resistivity in our DFT code, 3 runs (192 to 193 atoms): 130 to 230 s each on 16 vCPUs (AMD EPYC).", "RPBE residual resistivity in our DFT code, 3 runs (192 to 193 atoms): 275 to 585 s each on 16 vCPUs (Intel Xeon, Intel Xeon 6975P-C).", "LAK stresses of the perfect crystal, for its volume, in our DFT code (3 atoms): 10 s on 8 vCPUs (AMD EPYC).", "LAK residual resistivity in our DFT code, 3 runs (192 to 193 atoms): 205 to 431 s each on 16 vCPUs (AMD EPYC, Intel Xeon).", "r²SCAN+SOC residual resistivity in our DFT code, 3 runs (81 to 82 atoms): 602 to 658 s each on 16 vCPUs (AMD EPYC 9755, Intel Xeon).", "r²SCAN single point on the perfect supercell in our DFT code, 2 runs (81 to 192 atoms): 11 to 20 s each on 16 vCPUs (AMD EPYC).", "PBEsol single point on the perfect supercell in our DFT code (192 atoms): 15 s on 16 vCPUs (AMD EPYC).", "RPBE single point on the perfect supercell in our DFT code (192 atoms): 16 s on 16 vCPUs (AMD EPYC).", "r²SCAN stresses of the perfect crystal, for its volume, in our DFT code (3 atoms): 10 s on 8 vCPUs (AMD EPYC)."]}